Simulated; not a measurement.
{"formula": "K2WBr4Cl2", "space_group": "C2/m", "property": "magnetic ordering temperature, exchange couplings and magnons", "method": {"name": "r²SCAN+U+rVV10 (U = 3 eV on W) fit to collinear orders' energies, with a classical Monte Carlo", "program": "The DFT code and UppASD 6.0.2", "known_error": "On oxides and fluorides with a U it was mostly too low, and came within a quarter of the measured ordering temperature for 7 of 9 in our first test but only 1 of 11 in a second, where it gave 0.1 to 2 times the measured one, and it was far too high for a ferromagnetic iodide."}, "notes": ["These values belong to the calculated collinear order, which may well not be the real one, and another order would have others.", "The couplings are from the energies of collinear orders, with the relaxed crystal held. 14 runs were made, in cells of up to 36 atoms. The k-meshes have 9 to 27 points.", "The Curie–Weiss temperature is much rougher than an ordering temperature, and can have the wrong sign where couplings compete.", "A coupling's neighbours are the number of such pairs that an atom of its first site has, on average.", "With the same couplings, quantum spins S would have mean-field and Curie–Weiss temperatures (S + 1)/S times as large as these classical ones.", "With a U the couplings and magnons may still be too strong. Classical spins order too low, which can hide that in the temperature.", "The values leave out spin–orbit coupling.", "The remaining notes are on the crystal's structure and ground state.", "The magnetic orders were compared without spin–orbit coupling, which is strong on W, and can change which is lowest.", "r²SCAN+U+rVV10 can choose the wrong magnetic order, or give one to a crystal that really has none."], "caution": "Some of these results are doubtful; see the notes after them.", "values": {"neel_temperature_K": 5.4, "mean_field_temperature_K": 13, "curie_weiss_temperature_K": -11, "model_keeps_the_order": null, "magnon_bandwidth_meV": null, "mean_spins_with_what_they_induce_μB": {"W": 2.0}, "chief_couplings": [{"pair": "W–W", "distance_Å": 7.05, "neighbours": 4, "spins": "half opposed", "J_meV": 0.13}, {"pair": "W–W", "distance_Å": 7.12, "neighbours": 4, "spins": "half opposed", "J_meV": -0.02}, {"pair": "W–W", "distance_Å": 7.34, "neighbours": 2, "spins": "opposed", "J_meV": -1.26}, {"pair": "W–W", "distance_Å": 7.52, "neighbours": 2, "spins": "opposed", "J_meV": -0.42}]}, "structure": {"cell": {"a": 12.202, "b": 7.336, "c": 7.517, "beta": 128.8}, "sites": [["K", "4i", 0.2487, 0, 0.7727], ["W", "2a", 0, 0, 0], ["Br", "8j", 0.0319, 0.2451, 0.2723], ["Cl", "4i", 0.2456, 0, 0.1948]], "relaxed_in": "r²SCAN+U+rVV10 (U = 3 eV on W)", "starting_structure": "a calculated one, made by putting other elements into a structure from the Materials Project or the Crystallography Open Database and relaxing it with the learned potential PET-OMat"}, "ground_state": {"method": "r²SCAN+U+rVV10", "program": "dft", "energy_above_hull_meV_per_atom": 1, "magnetic_order": "antiferromagnetic"}, "notes_on_the_results": {"notes": ["They are fitted to E = −Σ J e·e over pairs of unit vectors, so a positive J favours parallel spins. There are 4 couplings, out to 7.5 Å, which take in those of longer bonds. The fit misses the energies by 0.01 meV per spin, where those energies span 3.6 meV per spin.", "All of one atom's couplings add up to: W +3.37 meV. In such a sum each counts as positive where it favours this order. In the model, parallel spins lie 3.2 meV per spin above this order, with the structure held.", "Cooled in UppASD, the model ends in a spiral or canted state, 0.01 meV per spin below this order. That gain is 0.3% of the cooled state's energy. In that state the W–W pairs at 7.05 Å that are opposed in this order have a mean cosine of −0.24, and the W–W pairs at 7.05 Å that are parallel in this order have a mean cosine of +0.31. The gain is under twice what the fit misses its own energies by, so it doesn't show which state is really lower.", "In a classical Monte Carlo (UppASD) the cooled state orders at 5.4 K, against 13 K in mean field. That state isn't the collinear order that was calculated, but is nearly level with it and has no net moment either, so its temperatures are taken for the crystal's. In one direction its order has next to no stiffness, since its layers or chains are hardly coupled or since couplings cancel, and a lone layer or chain of such spins never quite orders. So the Monte Carlo's figure is only an estimate: the temperature at which the order spreads across the finite sample that was simulated, or across one of its layers. Whether and where the real crystal orders would depend on its anisotropy and on quantum fluctuations, which are left out.", "The remaining notes are on the crystal's structure and ground state.", "The gap in r²SCAN+U+rVV10 may be too narrow, but a U on Mo or W can also open a gap in a crystal that is really a metal."]}, "run_times": {"this_property": ["r²SCAN+U+rVV10 single point, 14 runs (spin-polarised): from 5 s (18 atoms, 24 k-points) to 72 s (36 atoms, 12 k-points) on 16 vCPUs, summing to 5.9 min.", "UppASD, classical Heisenberg Monte Carlo temperature scan with the model's ground state and spin waves (2 spins and 12 couplings per cell, supercells of some thousands of spins): 86 s on 16 vCPUs (AMD EPYC).", "Together these used 1.9 vCPU-hours."]}}